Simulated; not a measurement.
{"formula": "Mg2NiRh5B2", "space_group": "P4/mbm", "property": "orbital make-up of the electronic states", "method": {"name": "r²SCAN, with Löwdin's projections of the states", "program": "our DFT code", "known_error": "In our tests on 61 crystals, our DFT code and VASP agreed within 0.05 eV on a centre and 1 point on a share nine times in ten, but another choice of orbitals often changes a share by 10 to 60% of itself, and typically moves a centre by 0.1 eV, or by 0.3 for an early metal's d and 0.7 for a metal's p."}, "notes": ["Our DFT code projects the states on free atoms' orbitals, made orthogonal by Löwdin's method, and our own script averages over energy, so counts and shares are approximate.", "A shell's centre is the mean energy of the middle 80% of its filled states, over all its element's atoms, and its marks are the means around their 10% and 90% points. Its count includes its share of the bonds, so a formally empty shell has one too.", "Energies are from the Fermi level, and states are counted down to −12 eV, or −17 for B 2p. A shell may have gaps between its marks, so its centre is a mean and needn't be a level. Weight in a distant band can pull a mark far out, and the centre too.", "Densities of states are of both spins, and are converged to about 5%, except beside narrow peaks and in dips. Those at the Fermi level are averaged over about 0.1 eV, so beside a steep edge they take in its tail.", "The rest of the states lies in shells that aren't named, such as most elements' outer s, or in no orbital, as between the atoms. Most metals' empty p shells aren't projected on, so their neighbours' counts and shares take in part of that weight.", "The remaining notes are on the crystal's structure and ground state.", "r²SCAN can give a metal moments that are too large, or that the real one lacks, and can choose the wrong order."], "values": {"filled_shells": {"Ni 3d": {"electrons_per_atom": 8.6, "centre_eV": -2.03, "lower_mark_eV": -3.9, "upper_mark_eV": -0.5}, "Rh 4d": {"electrons_per_atom": 8.4, "centre_eV": -2.81, "lower_mark_eV": -5.4, "upper_mark_eV": -0.9}, "B 2p": {"electrons_per_atom": 2.5, "centre_eV": -4.61, "lower_mark_eV": -6.4, "upper_mark_eV": -1.4}}, "states_at_the_fermi_level_per_eV_per_atom": 0.37, "mean_states_per_eV_per_atom_in_ranges_from_the_fermi_level": {"−1.5 to 0 eV": 1.05, "−0.3 to 0 eV": 0.5, "0 to 0.3 eV": 0.4, "0 to 1.5 eV": 0.35}, "shares_at_the_fermi_level_percent": {"Rh 4d": 57, "Ni 3d": 23, "B 2p": 6, "the rest": 14}, "states_at_the_fermi_level_per_eV_per_atom_of_its_element": {"Ni 3d": 0.88, "Rh 4d": 0.42, "B 2p": 0.12}}, "structure": {"cell": {"a": 9.284, "c": 2.889}, "sites": [["Mg", "4g", 0.1763, 0.6763, 0], ["Ni", "2a", 0, 0, 0], ["Rh", "2c", 0, 0.5, 0.5], ["Rh", "8j", 0.0708, 0.2142, 0.5], ["B", "4g", 0.3728, 0.8728, 0]], "relaxed_in": "r²SCAN", "starting_structure": "a calculated one from the Materials Cloud three-dimensional crystals database, as copied in the data set Massive Atomic Diversity"}, "ground_state": {"method": "r²SCAN", "program": "our DFT code", "energy_above_hull_meV_per_atom": 0, "magnetic_order": "ferromagnetic"}, "notes_on_the_results": {"notes": ["Within 1.5 eV of the Fermi level the density of states, per eV and atom and averaged over about 0.1 eV, is highest (1.42) at −1.15 eV. Within 1.5 eV of the Fermi level it is lowest (0.26) at +1.05 eV."]}, "run_times": {"this_property": ["Our DFT code, r²SCAN single point with density of states (20 atoms, 192 k-points, 1,127-point k-mesh for the density of states, spin-polarised): 1.7 min on 16 vCPUs (AMD EPYC)."]}}